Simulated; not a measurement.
{"formula": "Hf3ZrO8", "space_group": "P-1", "property": "Seebeck coefficient against doping and temperature", "of": {"carriers": "holes"}, "method": {"name": "Boltzmann equation at a constant relaxation time, on r²SCAN's bands with spin–orbit coupling", "program": "The DFT code and BoltzTraP2 26.3.1", "known_error": "In our only tests with gaps over 1 eV in r²SCAN, on three oxides and TiCoSb, whose gaps reach 2.2 eV, it fell short of all 14 measured coefficients, typically by a third. Our checks add no k-points between the lines that a note describes, so a value can occasionally be off by several times what they show, above all where many bands cross near an edge, as in a supercell."}, "notes": ["Each mass is that of one parabolic band with as many holes and the same conductivity or Seebeck coefficient.", "While one sign of carrier conducts, the coefficient depends on how the relaxation time changes with energy, and not on its length. The second set of values has scattering in proportion to the density of states, which in doped crystals missed measurements by more, nearly always falling short, and sometimes had the wrong sign.", "Doping only moves the Fermi level in the static crystal's bands, which is crude at 10²¹ per cm³. Phonon drag and polarons are left out, and whether the crystal can be so doped or so heated isn't calculated.", "The remaining notes are on the crystal's structure and ground state.", "The gap in r²SCAN is typically 20 to 30% too narrow, by our tests."], "caution": "Some of these results are doubtful; see the notes after them.", "structure": {"cell": {"a": 5.124, "b": 5.304, "c": 10.385, "alpha": 89.94, "beta": 89.92, "gamma": 80.54}, "sites": [["Hf", "2i", 0.2232, 0.2082, 0.4791], ["Hf", "2i", 0.2236, 0.2084, 0.9794], ["Hf", "2i", 0.2244, 0.7089, 0.7712], ["Zr", "2i", 0.224, 0.7088, 0.2711], ["O", "2i", 0.0497, 0.9791, 0.1281], ["O", "2i", 0.0504, 0.4769, 0.1206], ["O", "2i", 0.0526, 0.9777, 0.6284], ["O", "2i", 0.0536, 0.4797, 0.6207], ["O", "2i", 0.4289, 0.3458, 0.8335], ["O", "2i", 0.4303, 0.342, 0.3333], ["O", "2i", 0.4306, 0.844, 0.4175], ["O", "2i", 0.4314, 0.8451, 0.9164]], "relaxed_in": "r²SCAN", "starting_structure": "an ordered model of a disordered alloy, made by putting other elements into a structure from the Materials Project or the Crystallography Open Database and relaxing it with the learned potential PET-OMat"}, "values": {"net_doping_per_cm3": [1e+18, 1e+19, 1e+20, 1e+21], "seebeck_coefficient_microvolt_per_K": {"300 K": [684, 486, 291, 107], "600 K": [754, 555, 357, 162], "900 K": [791, 593, 394, 198]}, "seebeck_coefficient_with_scattering_by_density_of_states_microvolt_per_K": {"300 K": [631, 434, 246, 105], "600 K": [728, 530, 334, 144], "900 K": [763, 564, 366, 168]}, "seebeck_coefficient_by_axis_microvolt_per_K": {"best conducting": {"300 K": [691, 493, 297, 107], "600 K": [750, 552, 353, null], "900 K": [null, null, null, null]}, "second": {"300 K": [680, 482, 288, 108], "600 K": [753, 555, 357, 161], "900 K": [787, 588, 390, 192]}, "third": {"300 K": [624, 426, 232, 86], "600 K": [800, 602, 410, 268], "900 K": [905, 707, 510, 321]}}, "conductivity_over_relaxation_time_1e18_per_ohm_m_s": {"300 K": [0.011, 0.11, 1.1, 11], "600 K": [0.011, 0.11, 1.1, 11], "900 K": [0.01, 0.1, 1.0, 10]}, "conductivity_over_relaxation_time_by_axis_1e18_per_ohm_m_s": {"best conducting": {"300 K": [0.019, 0.19, 1.9, 20], "600 K": [0.019, 0.19, 1.9, null], "900 K": [null, null, null, null]}, "second": {"300 K": [0.013, 0.13, 1.3, 13], "600 K": [0.012, 0.12, 1.2, 12], "900 K": [0.012, 0.12, 1.2, 11]}, "third": {"300 K": [0.0018, 0.017, 0.16, 0.95], "600 K": [0.0014, 0.014, 0.14, 1.5], "900 K": [0.0021, 0.021, 0.21, 2.4]}}, "fermi_level_below_the_valence_band_top_eV": {"300 K": [-0.14, -0.08, -0.01, 0.08], "600 K": [-0.33, -0.21, -0.09, 0.06], "900 K": [-0.54, -0.36, -0.18, 0.03]}, "conductivity_mass_in_electron_masses": {"300 K": [2.5, 2.5, 2.5, 2.6], "600 K": [2.6, 2.6, 2.6, 2.6], "900 K": [2.7, 2.7, 2.7, 2.8]}, "seebeck_mass_in_electron_masses": {"300 K": [4.4, 4.4, 4.4, 3.9], "600 K": [3.7, 3.7, 3.7, 3.4], "900 K": [3.3, 3.3, 3.3, 3.1]}, "highest_power_factor_over_relaxation_time_1e10_W_per_m_K2_s": {"300 K": 14, "600 K": 28, "900 K": 39}, "doping_at_that_power_factor_per_cm3": {"300 K": 5e+20, "600 K": 9e+20, "900 K": 1e+21}, "seebeck_coefficient_at_that_power_factor_microvolt_per_K": {"300 K": 158, "600 K": 168, "900 K": 198}, "gap_of_these_bands_eV": 4.43}, "ground_state": {"method": "r²SCAN", "program": "dft", "energy_above_hull_meV_per_atom": 0, "magnetic_order": "none"}, "notes_on_the_results": {"notes": ["The bands have a gap of 4.43 eV, against a gap of 4.43 eV without spin–orbit coupling.", "Within 0.3 eV of their top, the valence bands have maxima at Γ (one valley), at Γ (one valley, 0.19 eV lower) and at the zone-boundary point k = (0, 0, 0.5) (one valley, shared by 2 bands, 0.28 eV lower). Here k is in the reciprocal axes of the conventional cell. Valleys with a barrier of under 15 meV between them count as one. Where two bands cross, the interpolation can make the crossing look like a valley.", "The sums count the calculated bands' states within 1.2 eV of the band edges, with BoltzTraP2's limit on the Fermi function's argument (fd._FD_XMAX) set to 60. For the second set, our script finds the mean squared velocity at each energy in bins of 0.005 meV, on up to eight randomly shifted k-meshes.", "BoltzTraP2 interpolated the bands from 1,652 k-points that symmetry leaves distinct, and misses further points near the edges by about 1 meV. The crystal's lattice planes lie up to 10.4 Å apart, so each k-point near a band edge was put on a line of 16 across the zone, at right angles to those planes. As a check, the sums were repeated with lines of half as many, and with a Fourier series that is smoother from one line to the next, each time with other random shifts. That changes the given tables of Seebeck coefficients and conductivities by 5% or less, with a coefficient's size taken as at least 86 μV/K and at most 500. Any that it changes by over 5%, or doesn't give, is null, as is an axis's coefficient wherever its conductivity is. So is any mass or power factor that rests on one, or itself changes by over 10%, or whose best doping isn't settled.", "The values without an axis are for grains of all orientations side by side. In so low a symmetry the axes are the conductivity's principal ones, which are found anew at each doping and temperature. It can conduct under 5% as well along the third as it does at best, so the coefficient there is of little use.", "The highest power factor is sought among the dopings of 10¹⁷ to 10²¹ per cm³ that give the coefficient the carriers' own sign, and leave the Fermi level within 0.5 eV of the gap. At 900 K it is still rising at one of those limits."]}, "run_times": {"this_property": ["r²SCAN+SOC single point with band energies, 13 runs (24 atoms, 40 k-points): from 71 s (bands at 98 k-points) to 14 min (bands at 146 k-points) on 16 vCPUs, summing to 50 min.", "BoltzTraP2, band interpolation and Boltzmann transport, 3 runs (24 atoms, 19 bands): from 25 s (828 irreducible k-points) to 74 s (1,652 irreducible k-points) on 4 vCPUs (AMD EPYC), summing to 2.7 min.", "BoltzTraP2, band interpolation and search for valleys (24 atoms, 19 bands, 338 irreducible k-points): 3 s on 4 vCPUs (AMD EPYC).", "Together these used 14 vCPU-hours."]}}